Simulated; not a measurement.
{"formula": "Hf3CuAl3Si2", "space_group": "P-62m", "property": "electric field gradients and quadrupole couplings", "method": {"name": "r²SCAN", "program": "dft", "known_error": "In our tests on 74 crystals, 83 quadrupole couplings of various elements lay typically 10% from the measured ones, and within 25% four times in five, though small ones can be far off."}, "notes": ["The gradients are for atoms at rest. Vzz is the tensor's principal value of largest size. A coupling is the size of eQVzz/h, for the isotope's tabulated quadrupole moment Q (Stone, IAEA, INDC(NDS)-0833, 2021).", "Spin–orbit coupling is left out, which can move the gradients at and beside Hf. In our tests it moved some heavy elements' by next to nothing, and Bi's in Bi₂Se₃ by over half."], "caution": "Some of these results are doubtful; see the notes after them.", "values": {"sites": {"Hf": {"Vzz_1e21_V_per_m2": -2.52, "asymmetry": 0.95, "isotope": "177Hf", "quadrupole_coupling_size_MHz": 205, "highest_NQR_line_MHz": 39.7}, "Cu": {"Vzz_1e21_V_per_m2": -1.95, "asymmetry": 0.0, "Vzz_axis": "along c", "isotope": "63Cu", "quadrupole_coupling_size_MHz": 10.4, "highest_NQR_line_MHz": 5.18}, "Al": {"Vzz_1e21_V_per_m2": -0.92, "asymmetry": 0.88, "isotope": "27Al", "quadrupole_coupling_size_MHz": 3.25, "highest_NQR_line_MHz": 0.877}, "Si": {"Vzz_1e21_V_per_m2": -1.82, "asymmetry": 0.0}}}, "structure": {"cell": {"a": 6.687, "c": 3.741}, "sites": [["Hf", "3f", 0.3959, 0, 0], ["Cu", "1a", 0, 0, 0], ["Al", "3g", 0.7527, 0, 0.5], ["Si", "2d", "1/3", "2/3", 0.5]], "relaxed_in": "r²SCAN", "starting_structure": "a calculated one from the Alexandria database"}, "ground_state": {"method": "r²SCAN", "program": "dft", "energy_above_hull_meV_per_atom": 42, "magnetic_order": "none"}, "notes_on_the_results": {"notes": ["By Löwdin's projections, Cu's d orbitals hold 9.66 electrons, and dxy + dx²−y² − (dxz + dyz)/2 − dz² is −0.02, with z along the axis of Vzz. These counts move charge from anions to cations, so they compare only between sites with like neighbours, and to about 0.03 electron. A positive imbalance makes Vzz more positive, but uneven p orbitals, which aren't counted, often outweigh it.", "At Hf, Al and Si, a coarser mesh of k-points may change the gradient by up to a quarter, or by 0.04 × 10²¹ V/m² where it is small.", "Where the asymmetry is near 1, Vzz's sign and axis say little.", "The remaining notes are on the crystal's structure and ground state.", "Spin–orbit coupling takes the ground state's density of states at the Fermi level from 0.20 to 0.15 per eV per atom."]}, "run_times": {"this_property": ["r²SCAN single point with electric field gradients (9 atoms, 3,168 k-points): 22 s on 16 vCPUs (AMD EPYC).", "r²SCAN single point with electric field gradients (9 atoms, 1,700 k-points): 33 s on 4 vCPUs (AMD EPYC).", "r²SCAN single point (9 atoms, 832 k-points): 30 s on 4 vCPUs (AMD EPYC).", "Together these used 10 vCPU-minutes."]}}